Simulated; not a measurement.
{"formula": "Ba2Zn2Bi2O", "space_group": "P6_3/mmc", "property": "relaxed structure and formation energy", "method": {"name": "r²SCAN+rVV10", "program": "our DFT code", "known_error": "On compounds with a large volume per atom in our tests, it missed measured formation enthalpies by 0.06 eV per atom and volumes by 1.7% on average. Its competing phases and elements may have used one too. Put on one zero, their energies agreed within 0.13 meV per atom in nine of ten, but about one magnetic run in fifty ended in another state."}, "notes": ["A learned potential took the relaxation's first steps, and DFT finished it. No distortion of lower symmetry was looked for, except any that an order of spins or orbitals brings, so the crystal may be unstable against one.", "The hull is built from a list of measured and predicted phases of these elements, in the same method. Most of those were relaxed by a learned potential and then loosely by DFT, which in a few left the potential's cell as it was.", "Without spin–orbit coupling, which lowers free atoms of Tl, Pb, Bi and Po, the cohesive energy is too high.", "A label such as Ba1 counts that element's sites, in the structure's order.", "The formation energy is relative to bcc Ba, hcp Zn, rhombohedral Bi and O₂ molecules.", "Our list of phases has no other structure of this formula, so none was compared.", "Without spin–orbit coupling, the gap in r²SCAN+rVV10 of a compound of Pb, Bi or Po can be far wider than the real one, as it is in PbTe and Bi₂Te₃."], "caution": "Some of these results are doubtful; see the notes after them.", "values": {"formation_energy_eV_per_atom": -1.237, "energy_above_hull_meV_per_atom": 0, "cohesive_energy_eV_per_atom": 3.49, "band_gap_eV": 0.1, "gap_is_direct": true, "least_direct_gap_eV": 0.1, "density_g_per_cm3": 7.29, "volume_Å3_per_atom": 27.32, "magnetic_order": "none", "formation_energy_with_spin_orbit_eV_per_atom": -1.221, "band_gap_with_spin_orbit_eV": 0.0, "states_at_fermi_level_with_spin_orbit_per_eV_per_atom": null, "dimensions_of_bonding": 3, "is_polar": false, "nearest_neighbours_Å": {"Zn–O": 2.0, "Ba–O": 2.69, "Zn–Bi": 2.81, "Ba–Bi": 3.53}, "neighbours": {"Ba1": "6 Bi at 3.53 Å and 6 Zn at 4.09 Å", "Ba2": "3 O at 2.69 Å, 6 Zn at 3.35 Å and 6 Bi at 3.88 Å", "Zn": "1 O at 2.00 Å, 3 Bi at 2.81 Å, 6 Ba (3 at 3.35 and 3 at 4.09 Å) and 1 Zn at 4.00 Å", "Bi": "3 Zn at 2.81 Å and 6 Ba (3 at 3.53 and 3 at 3.88 Å)", "O": "2 Zn at 2.00 Å (180° apart) and 3 Ba at 2.69 Å [OZn₂Ba₃ trigonal bipyramid]"}, "lowest_mixture_of_other_formulas": [{"formula": "Ba3Bi4O", "space_group": "P2_1/c", "share_of_atoms": 0.562, "formation_energy_eV_per_atom": -1.333, "structure_is_by_analogy": true}, {"formula": "BaZn13", "space_group": "Fm-3c", "share_of_atoms": 0.283, "formation_energy_eV_per_atom": -0.219, "structure_is_from": "the Materials Project"}, {"formula": "Ba2ZnO3", "space_group": "C2/c", "share_of_atoms": 0.136, "formation_energy_eV_per_atom": -2.52, "structure_is_from": "the Materials Project"}, {"formula": "Ba2BiO", "space_group": "I4/m", "share_of_atoms": 0.019, "formation_energy_eV_per_atom": -2.017, "structure_is_from": "our own calculations"}], "energy_above_that_mixture_meV_per_atom": -45}, "structure": {"cell": {"a": 4.666, "c": 20.284}, "sites": [["Ba", "2a", 0, 0, 0], ["Ba", "2b", 0, 0, 0.25], ["Zn", "4f", "1/3", "2/3", 0.1515], ["Bi", "4f", "1/3", "2/3", 0.6126], ["O", "2c", "1/3", "2/3", 0.25]], "relaxed_in": "r²SCAN+rVV10", "before_relaxation": {"source": "a guess, made by putting other elements into another crystal's structure, and relaxing or resizing it with learned potentials", "space_group": "P6_3/mmc", "cell": {"a": 4.659, "c": 20.372}, "sites": [["Ba", "2a", 0, 0, 0], ["Ba", "2b", 0, 0, 0.25], ["Zn", "4f", "1/3", "2/3", 0.1513], ["Bi", "4f", "1/3", "2/3", 0.6138], ["O", "2c", "1/3", "2/3", 0.25]]}}, "notes_on_the_results": {"notes": ["The values with spin–orbit coupling rest on a further run, with no atom moved. All the others leave it out. In our tests on six compounds, our DFT code and VASP differed by 0.01 eV per atom on average in the coupling's effect on the formation energy. Its states at the Fermi level have no value with spin–orbit coupling, since the mesh of k-points doesn't resolve so few.", "With a gap as narrow as this crystal's, r²SCAN+rVV10 can put the wrong valley lowest, as it does in Ge.", "Through its 3 O, Ba2 shares corners with 6 Ba (Ba–O–Ba 120°). That count leaves out Zn and Bi.", "The relaxed crystal is itself among the listed phases, one built by analogy with a form of Ba₂Zn₂Sb₂O.", "No moments survive from a start with parallel spins.", "The band gap is direct, at Γ.", "With spin–orbit coupling any gap is at most 0.05 eV."]}, "run_times": {"relaxation_and_ground_state": ["The learned potential PET-MAD, first guess at the structure, which DFT may not use (14 atoms): 14 s on 4 vCPUs (AMD EPYC).", "Our DFT code, r²SCAN+rVV10 single point, 3 runs (14 atoms): from 17 s (98 k-points) to 19 s (128 k-points, light settings) on 4 vCPUs (AMD EPYC), summing to 55 s.", "Our DFT code, r²SCAN+rVV10 single point, 2 runs (14 atoms): 10 s (128 k-points, spin-polarised, light settings) and 12 s (363 k-points) on 16 vCPUs (AMD EPYC).", "Our DFT code, r²SCAN+rVV10 relaxation (14 atoms, 128 k-points, 5 steps): 14 s on 16 vCPUs (AMD EPYC).", "Our DFT code, r²SCAN+rVV10 single point with band energies (14 atoms, 162 k-points, bands at 78 k-points): 13 s on 16 vCPUs (AMD EPYC).", "Our DFT code, r²SCAN+rVV10 single point with band energies (14 atoms, 162 k-points, bands at 3 k-points): 22 s on 4 vCPUs (AMD EPYC).", "Our DFT code, r²SCAN+rVV10+SOC single point with band energies (14 atoms, 98 k-points, bands at 8 k-points): 23 s on 16 vCPUs (AMD EPYC).", "Our DFT code, r²SCAN+rVV10+SOC single point with density of states (14 atoms, 98 k-points, 784-point k-mesh for the density of states): 3.2 min on 16 vCPUs (AMD EPYC).", "Together these used 77 vCPU-minutes."]}}